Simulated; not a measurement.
{"formula": "EuMn2P2", "space_group": "P-3m1", "property": "band gap", "method": {"name": "HSE06, without phonons or spin–orbit coupling", "program": "our DFT code", "known_error": "In our tests on three rock-salt chalcogenides of divalent europium, HSE06's gap was 1 to 1.5 eV narrower than the measured one, and we have no test on its other compounds."}, "notes": ["Whether the gap is direct is judged in the zone of the magnetic cell, which is twice as large as the crystal's primitive cell and folds its bands.", "With divalent europium this gap depends on the code: VASP's is usually about 0.3 eV narrower than our DFT code's.", "HSE06 can hold up moments and open a false gap in a compound that is really a metal, as many with one d electron or a mixed valence are.", "HSE06 with spin–orbit coupling isn't set up here for magnets.", "The remaining notes are on the crystal's structure and ground state.", "r²SCAN can make the volume of a compound of divalent Eu 5% too small.", "r²SCAN can give a metal moments that are too large, or that the real one lacks, and can choose the wrong order.", "r²SCAN's large moments on Mn made several metals' volumes over 5% too large in our tests."], "caution": "The crystal's structure or ground state is in some doubt; see the notes after the results.", "values": {"band_gap_eV": 0.1, "gap_type": "indirect", "least_direct_gap_eV": 0.85, "band_gap_with_spin_orbit_eV": null}, "measured": ["Measured: band gap 0.68 eV (trigonal CaAl2Si2-type, single crystal, 300 K, FTIR transmission)."], "structure": {"cell": {"a": 4.091, "c": 6.865}, "sites": [["Eu", "1a", 0, 0, 0], ["Mn", "2d", "1/3", "2/3", 0.3815], ["P", "2d", "1/3", "2/3", 0.7313]], "relaxed_in": "r²SCAN", "starting_structure": "a measured one from the Crystallography Open Database"}, "ground_state": {"method": "r²SCAN", "program": "our DFT code", "energy_above_hull_meV_per_atom": 0, "band_gap_eV": 0.0, "magnetic_order": "antiferromagnetic", "kind_of_order_is_decided_in_this_method": false}, "notes_on_the_results": {"notes": ["The remaining notes are on the crystal's structure and ground state.", "An atom of Mn has a shortest bond of 2.40 Å, against 2.53 in the starting structure.", "The magnetic order is undecided, since the lowest states are too close to rank with confidence.", "r²SCAN puts europium's filled 4f states too high, which often closes a gap. In that functional the crystal's electrons nearly fill whole bands, so the real one may well be a semiconductor."]}, "run_times": {"this_property": ["Our DFT code, HSE06 single point with band energies, 2 runs (10 atoms, 98 k-points, spin-polarised): 60 s (bands at 4 k-points) and 75 s (bands at 7 k-points) on 16 vCPUs (AMD EPYC).", "Our DFT code, PBEsol+U single point, 2 runs (10 atoms, 36 k-points, spin-polarised): 6 to 7 s each on 4 vCPUs (AMD EPYC).", "Our DFT code, PBEsol+U search for the lowest filling of the orbitals (10 atoms, 36 k-points, spin-polarised, light settings): 18 s on 4 vCPUs (AMD EPYC).", "Our DFT code, HSE06 single point with band energies (10 atoms, 98 k-points, bands at 4 k-points, spin-polarised): 3.7 min on 16 vCPUs (AMD EPYC).", "Together these used 97 vCPU-minutes."]}}